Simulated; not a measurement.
{"formula": "Sc2HfRh3", "space_group": "Cmmm", "property": "Bader charges", "method": {"name": "r²SCAN, with Bader's analysis of the density", "program": "our DFT code", "known_error": "In our tests on over 100 crystals, our DFT code's and VASP's mean charges of an element differed by 0.01 e in the median, and by about 0.3 e at most, in perchlorates, where our DFT code's match a calculation with all the electrons."}, "notes": ["Sites are numbered by element in the order of the structure's list, and are given only where an element's atoms differ by 0.05 e or more.", "A Bader charge is not an oxidation state: in a salt it's usually smaller, and in an alloy it also counts how the atoms share the space.", "Our own script averages the atoms' charges, and gives any maximum of the density on a bond between two like atoms of a non-metal or metalloid to those atoms.", "Electrons between the atoms, as in an electride, count as an atom's unless the density has a maximum there.", "The values leave out spin–orbit coupling."], "values": {"mean_charges_e": {"Sc": 1.58, "Hf": 1.64, "Rh": -1.6}, "charges_of_unlike_sites_e": {"Rh1": -1.56, "Rh2": -1.63}, "mean_basin_volumes_Å3": {"Sc": 10.2, "Hf": 13.1, "Rh": 22.5}}, "structure": {"cell": {"a": 4.571, "b": 13.715, "c": 3.225}, "sites": [["Sc", "4i", 0, 0.3316, 0], ["Hf", "2a", 0, 0, 0], ["Rh", "2c", 0.5, 0, 0.5], ["Rh", "4j", 0, 0.1629, 0.5]], "relaxed_in": "r²SCAN", "starting_structure": "a calculated one from the Alexandria database"}, "ground_state": {"method": "r²SCAN", "program": "our DFT code", "energy_above_hull_meV_per_atom": 8, "magnetic_order": "none"}, "run_times": {"this_property": ["Our DFT code, r²SCAN single point with Bader charges (6 atoms, 864 k-points): 23 s on 4 vCPUs (AMD EPYC)."]}}